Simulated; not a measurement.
{"formula": "FePS", "space_group": "P2_1/c", "property": "refractive index and optical absorption", "method": {"name": "r²SCAN by independent particles, moved to HSE06's gap, without excitons, local fields, phonons or spin–orbit coupling", "program": "dft", "known_error": "In our tests on 54 crystals with direct gaps over 1.2 eV, it missed the refractive index measured below the gap by 3% on average, while Abbe numbers were about a quarter too high, and absorption near the edge was often only half the measured."}, "notes": ["The onsets share the error of HSE06's gap. In our tests on eight compounds of Cr, Fe, Co or Ni without moments, HSE06's gap was always wider than the measured one, by 0.5 to 2.3 eV, about as much as it lay above plain r²SCAN's.", "Coordinates of k are in the reciprocal axes of the conventional cell."], "caution": "Some of these results are doubtful; see the notes after them.", "values": {"refractive_index_at_long_wavelengths": 4.04, "electronic_permittivity": 16.3, "refractive_index_at_589_nm": 4.72, "refractive_index_at_589_nm_by_polarisation": {"along b": 4.06, "at 10° from c": 4.95, "nearly perpendicular to the bc plane": 5.08}, "birefringence_at_long_wavelengths": 0.15, "birefringence_at_589_nm": 1.02, "abbe_number": null, "onset_of_direct_absorption_at_1_per_μm_eV": 1.59, "onset_above_band_gap_eV": 0.4, "onset_of_direct_absorption_at_10_per_μm_eV": 1.71, "direct_absorption_at_589_nm_per_μm": 13, "efficiency_of_an_ideal_solar_cell_0.5_μm_thick_by_direct_absorption_percent": 21.1}, "structure": {"cell": {"a": 5.499, "b": 5.489, "c": 5.543, "beta": 111.1}, "sites": [["Fe", "4e", 0.2235, 0.0008, 0.2074], ["P", "4e", 0.3524, 0.6263, 0.1266], ["S", "4e", 0.1596, 0.1255, 0.8161]], "relaxed_in": "r²SCAN", "starting_structure": "a calculated one from the Materials Project"}, "ground_state": {"method": "r²SCAN", "program": "dft", "energy_above_hull_meV_per_atom": 37, "magnetic_order": "none"}, "notes_on_the_results": {"notes": ["Every transition is moved up by 0.65 eV, which makes the least direct gap 1.59 eV, as in HSE06. The band gap in HSE06 is 1.19 eV, and without phonons nothing is absorbed between the two.", "The transition across r²SCAN's least direct gap, at a point near k = (0.1, 0.21, −0.02), is weak: its Kane energy 2|p|²/m is 0.07 eV, as a mean over polarisations. The first transition at that point whose mean Kane energy is 1 eV or more lies 2.60 eV higher.", "Some polarisation reaches 1 per μm at 1.59 eV, and at 1.72 eV all of them do, a spread of 0.13 eV.", "Up to 9 eV, the mean ε₂, smoothed, has a peak of 24 at 4.2 eV.", "Light of 589 nm lies above the direct gap, so the index there is the real part of a complex one, which we haven't tested and which can change fast with the wavelength. The mean index rises by 0.3275 from 656 to 486 nm, for an Abbe number of 11.4, which doesn't count, since the crystal absorbs at or near those wavelengths.", "Sunlight (AM1.5G) offers 40.3 mA/cm² above the band gap of 1.19 eV, of which a film 500 nm thick on a mirror, with no reflection at its front, absorbs 25.8. With only the radiative loss of a perfect absorber with that gap, a film's efficiency would be 21.1%. That counts only direct absorption. With so indirect a gap a real film also absorbs with a phonon's help, as silicon does, and could be far more efficient.", "If this gap lies between the filled and the empty d levels of Fe, HSE06 may overstate it, since in pyrite it sets such levels over 1 eV farther apart than GW does (Zhang and Jiang, 2021, Front. Chem. 9, 747972). The onsets would then be too high, and the index too low.", "The remaining notes are on the crystal's structure and ground state.", "The crystal lies 37 meV per atom above another structure of this formula, one from our own calculations in space group P2_1/c too but with its atoms arranged differently.", "At its size, the gap in r²SCAN is typically 20 to 40% too narrow, by our tests, and can be under half the real one."]}, "run_times": {"this_property": ["HSE06 single point with band energies (12 atoms, 96 k-points, bands at 4 k-points): 52 s on 16 vCPUs (AMD EPYC).", "r²SCAN single point with independent-particle optics, 2 runs (12 atoms, 192 k-points): 17 s (1 k-point for the optics, 36 empty bands) and 11 min (55 empty bands) on 4 vCPUs (AMD EPYC).", "Together these used 57 vCPU-minutes."]}}